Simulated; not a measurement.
{"formula": "Rb(O2)4F6", "space_group": "P-1", "property": "refractive index and optical absorption", "method": {"name": "r²SCAN+rVV10 by independent particles, moved to HSE06's gap, without excitons, local fields, phonons or spin–orbit coupling", "program": "dft", "known_error": "We have no test on magnets, and in our tests on 54 other crystals with direct gaps over 1.2 eV, it missed the refractive index measured below the gap by 3% on average."}, "notes": ["In a magnet one shift for all transitions is crude, and those within an ion's own shell, which colour many such crystals, are missing. Local fields would lower the index and the absorption most for light polarised perpendicular to its layers. In our tests on four layered semiconductors, that index less the one within the layers was 0.2 to 0.6 too high, so a large birefringence may be half the real one, and a small one many times too small or of the wrong sign.", "Local fields, which are strong in an O–O pair, would lower the index most along its bond, and can halve the birefringence.", "The onsets share the error of HSE06's gap. We have no test on such magnets, and in our tests on 44 magnetic insulators of 3d metals HSE06 missed the measured gap by 0.7 eV on average.", "The remaining notes are on the crystal's structure and ground state.", "Where the moments lie on non-metals, the gap in r²SCAN+rVV10 can be far narrower than a hybrid functional's.", "r²SCAN+rVV10 can choose the wrong magnetic order, or give one to a crystal that really has none."], "values": {"refractive_index_at_long_wavelengths": 1.69, "electronic_permittivity": 2.86, "refractive_index_at_589_nm": 1.75, "refractive_index_at_589_nm_by_polarisation": {"at 49° from a": 1.56, "at 7° from b": 1.78, "at 40° from c": 1.91}, "birefringence_at_long_wavelengths": 0.297, "birefringence_at_589_nm": 0.348, "abbe_number": 14, "onset_of_direct_absorption_at_1_per_μm_eV": 3.74, "onset_above_band_gap_eV": 0.13, "onset_of_direct_absorption_at_10_per_μm_eV": 4.21, "direct_absorption_at_589_nm_per_μm": 0, "efficiency_of_an_ideal_solar_cell_0.5_μm_thick_by_direct_absorption_percent": 0.5}, "structure": {"cell": {"a": 5.139, "b": 5.466, "c": 7.891, "alpha": 80.43, "beta": 76.89, "gamma": 84.73}, "sites": [["Rb", "1a", 0, 0, 0], ["O", "2i", 0.0002, 0.746, 0.5779], ["O", "2i", 0.2325, 0.759, 0.5445], ["O", "2i", 0.4583, 0.5186, 0.2485], ["O", "2i", 0.4602, 0.3207, 0.863], ["F", "2i", 0.1235, 0.2404, 0.6105], ["F", "2i", 0.0794, 0.4663, 0.102], ["F", "2i", 0.4281, 0.9726, 0.1941]], "relaxed_in": "r²SCAN+rVV10", "starting_structure": "a calculated one from the Alexandria database"}, "ground_state": {"method": "r²SCAN+rVV10", "program": "dft", "energy_above_hull_meV_per_atom": 22, "magnetic_order": "antiferromagnetic"}, "notes_on_the_results": {"notes": ["Every transition is moved up by 1.80 eV, which makes the least direct gap 3.61 eV, as in HSE06. That is also its band gap, to within 0.02 eV.", "The transition across r²SCAN+rVV10's least direct gap is forbidden or nearly so: its Kane energy 2|p|²/m is under 0.01 eV. The first transition at that point whose mean Kane energy is 1 eV or more lies 1.59 eV higher.", "The polarisations' onsets lie close together: their spread, from where one reaches 1 per μm to where all do, is 0.08 eV.", "Up to 11 eV, the mean ε₂, smoothed by 0.1 eV, has peaks of 4.8 at 5.2 eV, 5.4 at 5.9 eV, 0.10 at 8.1 eV and 2.4 at 10.5 eV."]}, "run_times": {"this_property": ["HSE06 single point with band energies (30 atoms, 24 k-points, bands at 5 k-points, spin-polarised): 70 s on 32 vCPUs (Intel Xeon).", "r²SCAN+rVV10 single point with independent-particle optics (30 atoms, 105 k-points, 190 bands, k·p interpolation between the k-points, spin-polarised): 2.2 min on 16 vCPUs (Intel Xeon).", "r²SCAN+rVV10 single point with independent-particle optics (30 atoms, 105 k-points, 1 k-point for the optics, 43 empty bands, spin-polarised): 76 s on 16 vCPUs (Intel Xeon).", "Together these used 92 vCPU-minutes."]}}